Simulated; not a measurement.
{"material": "amorphous W₆₂Ni₁₄Nb₁₃Mo₁₁", "nominal_atomic_percent": {"Mo": 11.0, "Nb": 13.0, "Ni": 14.0, "W": 62.0}, "how_its_cells_were_made": "The learned potential PET-MAD-S 1.6 cooled 6 melts of about 100 atoms (starting temperature 2700 to 3200 K) at 21 to 68 K/ps, with its pressure corrected to DFT's, to 45% of their starting temperature, and then to 300 K in a few ps. VASP, in r²SCAN at one k-point, without spin, then relaxed each glass's atoms and volume at 0 K. So fast a quench leaves more disorder than a real glass has, and the composition may really crystallise or unmix.", "remarks": ["Some of these results are doubtful; see the notes after them."], "cells": 5, "density": {"method": "The volume that VASP's r²SCAN gave after the learned potential's quench.", "known_error": "Against 31 measured amorphous metals it was 3% high on average, and its root-mean-square error in a change was 9%.", "g_per_cm3": 15.2}, "resistivity": {"method": "Calculated by the Kubo–Greenwood formula, in r²SCAN without spin, by our plane-wave PAW DFT code, at 500 eV on a shifted 3×3×3 mesh. The formula's delta function is broadened to a half-width of 0.1 eV at 1/e of its height. The cells' conductivities are averaged over the axes and then over the cells. The structure is VASP's relaxed one, with no thermal motion, so the temperature enters only by the Fermi function. Spin–orbit coupling, localisation beyond the cell, and a real sample's impurities, voids and surfaces are left out.", "known_error": "It narrowly missed our bar on 93 measured amorphous metals with under 40% of Mn, Fe and Co. It was about 10% low on average, and the root-mean-square error of the logarithm was 26% (32% among films), against 53% for one constant. By a split made afterwards, the 71 that are based on transition metals give 21% against 28%, with 83% of clearly different pairs in the right order, where our bar is 85%. All ten that measure over 300 µΩ cm came out at 0.4 to 0.7 of that. Only one of the 93 held nitrogen, and none was a boride or phosphide of an early transition metal.", "numerical_tests": "In tests on other cells, a 4×4×4 mesh moved seven resistivities by −2 to +7%. In PBEsol, 200 atoms moved three glasses' by about 1%, and raised a better conductor's by 19%. Our own sum on VASP's matrix elements agreed within 3% in three cells, in r²SCAN and PBEsol.", "cautions": ["Some of these results are doubtful; see the notes after them."], "at_300_k_microohm_cm": 128.0, "its_standard_error_over_the_cells": 2.0, "by_cell_microohm_cm": {"1": 127.0, "2": 130.0, "3": 123.0, "4": 135.0, "5": 126.0}, "at_other_broadenings_microohm_cm": {"0.05 eV": 129.0, "0.2 eV": 127.0, "0.4 eV": 124.0}, "notes_on_the_results": {"cautions": ["In cell 1, Bragg reflections are stronger than in most of our glasses, and such partial order can lower the resistivity.", "In cell 4, the program found no broadening at which the conductivity is level at 300 K.", "Among the checked alloys that were calculated at 100 to 200 µΩ cm, one constant did as well as this method (22%), so a small difference from another such alloy may not be real."]}}, "thermal_conductivity": {"method": "The electrons' part is from the same Kubo–Greenwood sums, in r²SCAN without spin, by our plane-wave PAW DFT code. The vibrations' part is by the harmonic theory of Allen and Feldman, in r²SCAN without spin, by our plane-wave PAW DFT code. That relaxed the atoms of cells 1 and 2 again, and found the force constants by perturbation theory, at 500 eV and Γ with the levels smeared by 0.2 eV. They were interpolated to 4×4×4 wavevectors, and the theory's delta function was given a standard deviation of 0.47 to 0.49 meV. The structure is frozen at every temperature. Anharmonicity and the long free paths of sound waves are left out.", "known_error": "It failed our check on 17 totals from laboratories, with a root-mean-square error of the logarithm of 44%, against 42% for a guess from one resistivity for all. Without one paper's three Fe–Sn films, whose values are indirect, those are 27 and 39%. By a split made afterwards, the seven non-magnetic ones, all bulk glasses of Zr or Pd, give 9 and 15%, but are too few to judge by. The electrons' part has the resistivity's error. In five non-magnetic glasses the vibrations' part was 0.4 to 0.8 of what the measured total leaves after the Wiedemann–Franz law. Only room temperature was compared.", "total_at_300_k_w_per_m_k": 6.25, "electrons_part_at_300_k_w_per_m_k": 5.67, "their_lorenz_number_v2_per_k2": 2.42e-08, "vibrations_part_at_300_k_w_per_m_k": 0.58, "total_by_temperature_w_per_m_k": {"100 K": 2.39, "150 K": 3.39, "200 K": 4.36, "250 K": 5.31, "300 K": 6.25, "400 K": 8.15, "500 K": 10.1, "600 K": 12.1}}, "thermopower": {"method": "The same Kubo–Greenwood sums, in r²SCAN without spin, by our plane-wave PAW DFT code.", "known_error": "It isn't converged in the mesh or the broadening, and halving or doubling that flipped its sign in about a third of 270 alloys. In three papers' nine glasses, eight of them based on Ca or Ga, its sign was right, and its root-mean-square error was 4 µV/K, against 6 for guessing zero. It didn't follow their changes with composition.", "at_300_k_microvolt_per_k": 3.5, "its_standard_error_over_the_cells": 1.0, "at_other_broadenings_microvolt_per_k": {"0.05 eV": 6.3, "0.2 eV": 1.3}}, "density_of_states": {"method": "Our sums over the same levels, in r²SCAN without spin, by our plane-wave PAW DFT code, each broadened by exp(−x²/s²) with s = 0.15 eV, and counting both spins.", "known_error": "It wasn't checked against measurements. A measured Sommerfeld coefficient is larger than the bare one, by the electrons' coupling to vibrations and spins.", "at_the_fermi_level_per_ev_and_atom": 0.78, "bare_sommerfeld_coefficient_mj_per_k2_and_mole_of_atoms": 1.8, "by_depth_below_the_fermi_level_per_ev_and_atom": {"0.5 eV": 0.92, "1 eV": 1.06, "1.5 eV": 1.18, "2 eV": 1.31, "2.5 eV": 1.47, "3 eV": 1.52, "3.5 eV": 1.21, "4 eV": 0.8, "4.5 eV": 0.8, "5 eV": 0.83, "5.5 eV": 0.62, "6 eV": 0.27, "6.5 eV": 0.14, "7 eV": 0.12, "7.5 eV": 0.08, "8 eV": 0.07}}, "thermodynamics": {"method": "Our harmonic sums over the modes of cells 1 and 2, in r²SCAN without spin, by our plane-wave PAW DFT code, at constant volume and with no part for electrons or spins.", "known_error": "They weren't checked against measurements. They leave out anharmonicity, expansion, the glass transition and the configurational entropy.", "heat_capacity_j_per_g_k": {"100 K": 0.117, "150 K": 0.143, "200 K": 0.154, "250 K": 0.16, "300 K": 0.164, "400 K": 0.167, "500 K": 0.169, "600 K": 0.17}, "vibrational_entropy_at_300_k_j_per_k_and_mole_of_atoms": 36.2, "zero_point_energy_mev_per_atom": 28.0}, "notes_on_the_results": {"remarks": ["1 of the 6 melts showed Bragg peaks at first, and ended amorphous only when cooled again, faster.", "1 of the 6 melts ended with crystallites or stacked layers, and is left out."]}, "run_times": ["r²SCAN ground state and Kubo–Greenwood sums in our DFT code, 5 runs (98 to 102 atoms): 310 to 368 s each on 16 vCPUs (AMD EPYC).", "r²SCAN relaxation, perturbation theory and Allen–Feldman sums in our DFT code, 2 runs (98 to 102 atoms): 848 to 950 s each on 16 vCPUs (AMD EPYC)."]}